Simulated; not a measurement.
{"formula": "RbSi", "space_group": "P-43n", "property": "elastic stiffness", "method": {"name": "r²SCAN, from the stresses under strains of about 1% with the atoms relaxed, at 0 K", "program": "dft", "known_error": "In our tests of r²SCAN on semiconductors and insulators without moments, the bulk modulus was typically 6% from the measured one (167 crystals), and the shear modulus 4%, mostly too high (57)."}, "notes": ["The constants are the independent ones, in Voigt's notation.", "The first three moduli are a polycrystal's, as Hill's means of Reuss's and Voigt's bounds, and they give the sound speeds and the Debye temperature. The hydrostatic bulk modulus is a single crystal's, in the limit of zero pressure. The minimum conductivity is Cahill's estimate of what vibrations alone would carry in the same solid fully disordered, at high temperature, and isn't the crystal's.", "An elastically stable crystal can still have unstable vibrations.", "The remaining notes are on the crystal's structure and ground state.", "The gap in r²SCAN is typically 20 to 30% too narrow, by our tests."], "structure": {"cell": {"a": 13.097}, "sites": [["Rb", "8e", 0.1668, 0.1668, 0.1668], ["Rb", "24i", 0.0648, 0.1407, 0.6637], ["Si", "8e", 0.4348, 0.4348, 0.4348], ["Si", "24i", 0.0602, 0.4295, 0.6856]], "relaxed_in": "r²SCAN", "starting_structure": "a measured one from the Crystallography Open Database"}, "values": {"bulk_modulus_GPa": 15.6, "shear_modulus_GPa": 7.7, "young_modulus_GPa": 19.9, "poisson_ratio": 0.29, "elastically_stable": true, "elastic_constants_GPa": {"C11": 28.6, "C12": 9.1, "C44": 6.6}, "density_g_per_cm3": 2.69, "hydrostatic_bulk_modulus_GPa": 15.6, "bulk_modulus_bounds_GPa": [15.6, 15.6], "shear_modulus_bounds_GPa": [7.6, 7.9], "universal_anisotropy_index": 0.16, "bulk_over_shear_modulus": 2.02, "young_moduli_along_x_y_z_GPa": [24.2, 24.2, 24.2], "linear_compressibilities_along_x_y_z_per_TPa": [21.4, 21.4, 21.4], "longitudinal_sound_speed_km_per_s": 3.11, "transverse_sound_speed_km_per_s": 1.7, "mean_sound_speed_km_per_s": 1.89, "debye_temperature_K": 172, "minimum_lattice_thermal_conductivity_W_per_m_K": 0.34}, "ground_state": {"method": "r²SCAN", "program": "dft", "energy_above_hull_meV_per_atom": 0, "magnetic_order": "none"}, "run_times": {"this_property": ["r²SCAN relaxation in a fixed cell for the elastic constants, 3 runs (64 atoms, 3×3×3 k-mesh): from 27 s (1 step) to 2.1 min (4 steps) on 16 vCPUs (AMD EPYC), summing to 3.8 min."]}}